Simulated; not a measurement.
{"material": "amorphous Hf₅₆Zr₃₂Al₁₂ oxynitride with 11% N", "nominal_atomic_percent": {"Al": 4.23, "Hf": 19.73, "N": 7.13, "O": 57.65, "Zr": 11.27}, "how_its_cells_were_made": "The learned potential PET-MAD-S 1.6 cooled 6 melts of about 102 atoms (starting temperature 4300 to 4500 K) at 94 to 98 K/ps, with its pressure corrected to DFT's, to 45% of their starting temperature, and then to 300 K in a few ps. VASP, in r²SCAN+rVV10 without spin, then relaxed each glass's atoms and volume at 0 K. Springs kept the hot anions from pairing. So fast a quench leaves more disorder than a real glass has, and the composition may really crystallise or unmix.", "cell": "Number 6 of 6. One cell's values scatter about the glass's.", "atoms_in_the_cell": {"Al": 4, "Hf": 21, "N": 8, "O": 60, "Zr": 12}, "structure": {"method": "A learned potential's quench, last relaxed in r²SCAN+rVV10 by our DFT code.", "cubic_cell_side_angstrom": 10.989, "positions_angstrom": {"Al": [[10.6, 4.76, 6.83], [5.52, 8.16, 3.28], [2.07, 8.62, 0.06], [0.56, 2.75, 10.01]], "Hf": [[5.98, 3.53, 9.96], [0.81, 10.85, 1.2], [8.61, 10.5, 10.65], [7.47, 4.5, 7.37], [10.04, 5.47, 3.56], [5.35, 4.72, 4.88], [9.43, 7.43, 0.85], [10.95, 9.89, 8.72], [7.48, 7.3, 5.72], [0.83, 1.34, 6.51], [5.36, 1.51, 7.32], [3.76, 0.87, 10.32], [8.9, 2.46, 1.1], [8.96, 1.88, 8.23], [1.86, 4.72, 4.86], [5.68, 8.64, 0.43], [10.92, 8.03, 5.53], [8.61, 10.28, 6.39], [3.71, 6.12, 10.53], [6.76, 5.57, 1.55], [8.44, 10.19, 3.18]], "N": [[7.29, 3.97, 5.33], [5.5, 7.55, 9.18], [9.58, 1.26, 6.24], [6.96, 2.66, 8.22], [5.1, 2.13, 0.52], [10.84, 3.1, 0.66], [0.92, 4.45, 2.91], [6.51, 9.48, 2.36]], "O": [[8.48, 6.15, 2.34], [1.78, 8.44, 5.95], [6.82, 0.09, 7.14], [4.5, 0.34, 5.79], [10.06, 8.99, 7.1], [9.21, 9.38, 1.41], [9.2, 6.91, 4.83], [3.55, 5.6, 5.78], [7.44, 8.58, 7.42], [2.71, 2.05, 7.03], [9.03, 10.79, 8.51], [9.27, 8.49, 9.92], [3.76, 8.12, 0.04], [2.24, 2.2, 9.94], [1.8, 6.7, 0.06], [8.39, 6.32, 7.35], [3.53, 3.87, 3.9], [1.12, 4.43, 9.52], [9.95, 9.65, 4.56], [10.19, 4.19, 5.22], [10.22, 6.07, 10.52], [10.94, 6.46, 7.26], [7.53, 3.82, 0.62], [4.52, 10.97, 8.66], [5.21, 4.91, 0.35], [1.98, 1.41, 1.98], [4.38, 4.8, 8.91], [4.78, 10.49, 0.59], [4.06, 8.9, 3.86], [5.35, 7.09, 1.82], [1.32, 4.22, 6.84], [7.77, 0.64, 1.32], [8.73, 1.62, 10.25], [0.03, 2.03, 8.49], [4.86, 2.98, 5.97], [1.22, 10.74, 7.54], [1.4, 2.59, 4.76], [7.43, 7.17, 0.25], [1.1, 8.99, 1.49], [5.98, 5.85, 6.66], [9.32, 3.37, 2.97], [2.86, 4.55, 0.8], [7.08, 5.2, 9.29], [7.73, 0.93, 3.94], [0.7, 6.34, 4.64], [6.09, 6.8, 4.32], [10.24, 0.84, 2.31], [2.29, 10.5, 10.77], [6.85, 9.73, 10.04], [1.08, 8.47, 9.5], [9.38, 3.89, 7.75], [2.02, 0.26, 5.02], [2.69, 6.46, 8.67], [7.53, 9.2, 4.93], [4.51, 8.58, 6.8], [10.85, 6.59, 2.01], [4.6, 1.62, 3.14], [5.79, 4.38, 2.88], [4.49, 2.41, 8.96], [10.67, 10.85, 10.54]], "Zr": [[0.83, 5.07, 0.95], [5.8, 0.51, 1.96], [4.26, 6.67, 7.45], [3.25, 9.64, 5.44], [3.46, 1.82, 4.83], [7.65, 7.18, 9.1], [2.75, 3.56, 8.37], [8.62, 2.59, 4.78], [0.53, 2.45, 2.83], [4.24, 3.46, 1.85], [0.66, 6.51, 9.12], [5.75, 9.46, 8.19]]}}, "density": {"method": "The volume that VASP's r²SCAN+rVV10 gave after the learned potential's quench.", "known_error": "It was 4% from the measured density (root mean square) in 45 oxide glasses and dense films.", "g_per_cm3": 7.54}, "thermal_conductivity": {"method": "Calculated by the harmonic theory of Allen and Feldman, in r²SCAN+rVV10 without spin, by our plane-wave PAW DFT code. That relaxed the cell's atoms again at its volume, to 0.003 eV/Å, and found its force constants by perturbation theory, at 500 eV and Γ. They were interpolated to 4×4×4 wavevectors, with the long-ranged forces of the Born charges. A mode's diffusivity sums its couplings to the others by the heat flux, and we gave that sum's delta function a Gaussian's standard deviation of 1.1 meV, which is four spacings of the lower half of the modes. The modes have Bose–Einstein statistics, and the structure is frozen at every temperature. Anharmonicity, the long free paths of sound waves, any electrons' heat and a film's interfaces are left out.", "known_error": "It usually reads low, and it failed its check on films. For about 55 bulk oxide glasses at room temperature, it gave a median 0.8 of the measured value, and 0.65 to 1.1 for eight in ten. About a quarter of those were measured as diffusivities, which we multiplied by our own heat capacities. For 19 oxide and nitride films the median was 0.8 too, but that range was 0.5 to 1.6, and it predicted the changes between one laboratory's films no better than assuming none. In–Zn and In–Ga–Zn oxides read 0.45 to 0.75, and no oxide of Hf or Zr could be checked. Other temperatures are nearly unchecked, and the cold values can be much lower still, as Si₃N₄'s was at 100 K.", "at_300_k_w_per_m_k": 0.837, "along_x_y_and_z_at_300_k_w_per_m_k": [0.81, 0.88, 0.821], "by_temperature_w_per_m_k": {"100 K": 0.403, "150 K": 0.56, "200 K": 0.681, "250 K": 0.771, "300 K": 0.837, "400 K": 0.92, "500 K": 0.967, "600 K": 0.995}}, "dielectric_response": {"method": "Perturbation theory in r²SCAN+rVV10 by our DFT code, on a shifted 2×2×2 mesh, with the ions' part from the harmonic modes at Γ. One soft mode can dominate that part in a cell.", "known_error": "These weren't themselves checked against measurements. In 356 oxide cells both constants were a median 2% above those of a method in VASP, whose static constant erred by about 25% against measured oxides. That one was 1.6 to 1.8 times too high for five of nine films with much La or Zr, and only 0.4 to 0.6 of the four highest measured constants, those of Nb₂O₅, SrTa₂O₆, LaLuO₃ and a bismuth borate.", "electronic_dielectric_constant": 4.62, "static_dielectric_constant": 19.9, "mean_born_charges_e": {"Al": 3.05, "Hf": 4.95, "N": -3.09, "O": -2.5, "Zr": 4.9}}, "run_times": ["r²SCAN+rVV10 relaxation, perturbation theory with a field and Allen–Feldman sums in our DFT code (105 atoms): 1,086 s on 16 vCPUs (AMD EPYC)."]}